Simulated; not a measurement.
{"formula": "Sr2La2CuMnO8", "space_group": "Pmmm", "property": "magnetic ground state among collinear orders", "method": {"name": "r²SCAN+U (U = 3 eV on Cu and 1.7 eV on Mn)", "program": "dft", "known_error": "On oxides and halides with a U in our tests, it told rightly whether a magnet has a net moment or is an antiferromagnet in 158 of 184, missed measured ordered moments by 0.3 μB on average, and gave an order to 10 of 11 that really have none. Its competing phases and elements may have used any of our builds. Put on one zero, their energies agreed within 0.13 meV per atom in nine of ten, but about one magnetic run in fifty ended in another state."}, "notes": ["The moments are spins alone, and a site's is that within a sphere whose radius is about 0.4 of its atom's shortest bond.", "A label such as O3 counts that element's sites, in the structure's order.", "With a U, an order of the d orbitals can distort a crystal far more than it really does."], "caution": "Some of these results are doubtful; see the notes after them.", "values": {"magnetic_order": "antiferromagnetic", "kind_of_order_is_decided_in_this_method": true, "net_moment_μB_per_formula_unit": 0.0, "site_moments_μB": {"Cu": [0.78, -0.78], "Mn": [3.16, -3.16], "O3": [0.14, -0.14], "O5": [0.13, -0.13], "O6": [0.04, -0.04]}, "list_of_orders": [{"order": "the ground state's order (spins opposed in half of the Cu–Cu pairs at 3.86 Å, none of the Mn–Mn pairs at 3.86 Å and half of the Cu–Mn pairs at 6.77 Å)", "energy_meV_per_magnetic_atom": -32}, {"order": "Cu opposed to Mn (spins opposed in none of the Cu–Cu pairs at 3.86 Å, none of the Mn–Mn pairs at 3.86 Å and all of the Cu–Mn pairs at 6.77 Å)", "energy_meV_per_magnetic_atom": -2.9}, {"order": "spins opposed in none of the Cu–Cu pairs at 3.86 Å, none of the Mn–Mn pairs at 3.86 Å and half of the Cu–Mn pairs at 6.77 Å", "energy_meV_per_magnetic_atom": -0.8}, {"order": "parallel spins (0.6 μB on Cu)", "energy_meV_per_magnetic_atom": 0}, {"order": "spins opposed in all of the Cu–Cu pairs at 3.86 Å, all of the Mn–Mn pairs at 3.86 Å and half of the Cu–Mn pairs at 6.77 Å (0.6 μB on Cu)", "energy_meV_per_magnetic_atom": 165}]}, "structure": {"cell": {"a": 3.843, "b": 3.892, "c": 12.386}, "sites": [["Sr", "2q", 0, 0, 0.3625], ["La", "2t", 0.5, 0.5, 0.1427], ["Cu", "1a", 0, 0, 0], ["Mn", "1h", 0.5, 0.5, 0.5], ["O", "1b", 0.5, 0, 0], ["O", "1d", 0.5, 0, 0.5], ["O", "1e", 0, 0.5, 0], ["O", "1g", 0, 0.5, 0.5], ["O", "2q", 0, 0, 0.1667], ["O", "2t", 0.5, 0.5, 0.3326]], "relaxed_in": "r²SCAN+U (U = 3 eV on Cu and 1.7 eV on Mn)", "starting_structure": "a calculated one from the Alexandria database"}, "ground_state": {"method": "r²SCAN+U", "program": "dft", "energy_above_hull_meV_per_atom": 59}, "notes_on_the_results": {"notes": ["By their coarse meshes of k-points, the list's energies can be several meV off.", "The crystal's structure is within 0.1 Å of space group P4/mmm.", "The crystal's relaxation began in space group P4/mmm with 14 atoms in the primitive cell, and didn't keep that symmetry.", "Spins are opposed in all of the Cu–Cu pairs at 3.84 Å and in none of the Mn–Mn pairs at 3.84 Å. The pairs that O bridges at over 140° are Cu–O–Cu at 3.84 Å (180°), all opposed; Mn–O–Mn at 3.84 Å (180°) and 3.89 Å (180°), all parallel; and Cu–O–Cu at 3.89 Å (180°), all parallel.", "This is the lowest state found from 14 collinear starts. The list's distances and energies, per Cu or Mn atom, are from rougher runs with fewer k-points, on the structure relaxed from parallel spins. With the two compared states relaxed and with the full k-points, this state lies 46 meV per Cu or Mn atom below parallel spins. The list leaves out further states, from +9.6 up.", "The electrons with a U may settle in several states, and this is the lowest that a search found in this cell. The orbitals with a U have less symmetry than the starting structure, and the atoms were free to follow.", "The crystal comes out as a metal with its U, which suits insulators: a U favours moments, and an order of charges or orbitals that would open a gap can be missed."]}}